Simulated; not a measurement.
{"formula": "SrAl2In2", "space_group": "I4/mmm", "property": "random alloy", "of": {"alloy": "Sr(Al1-xInx)4", "x": 0.5}, "method": {"name": "r²SCAN on a special quasirandom cell of 60 atoms, at 0 K and without the entropy of mixing", "program": "The DFT code, and icet 4.0 for the arrangement", "known_error": "We have no test on such alloys, and in our tests on eight alloys of two metals, the mixing energy missed the measured or fitted one by 17 meV per atom on average, and by 48 in Cu–Au."}, "notes": ["Neither end member was found to have moments, and the cell was calculated without spin.", "The distances are means over each shared site's 4 or 5 nearest atoms.", "Al is spread evenly over 2 kinds of site, though real atoms may prefer one.", "The formation energy is relative to fcc Sr (ferromagnetic in r²SCAN, unlike the real metal; the moments lower that metal by about 8 meV per Sr atom), fcc Al and tetragonal In."], "structure": {"cell": {"a": 4.681, "c": 11.611}, "sites": [["Sr", "2a", 0, 0, 0], [{"Al": 0.5, "In": 0.5}, "4d", 0, 0.5, 0.25], [{"Al": 0.5, "In": 0.5}, "4e", 0, 0, 0.3843]], "relaxed_in": "r²SCAN", "starting_structure": "one between the relaxed SrAl4 and SrIn4, both begun in the structure of SrAl4, which is a calculated one from the Materials Project"}, "values": {"mixing_energy_meV_per_atom": 19.6, "interaction_parameter_eV_per_shared_site": 0.098, "formation_energy_eV_per_atom": -0.314, "density_g_per_cm3": 4.85, "volume_Å3_per_atom": 25.44, "volume_above_vegards_law_percent": -0.4, "mean_nearest_neighbour_distances_Å": {"Al–Al": 2.7, "Al–In": 2.8, "In–In": 2.91}}, "ground_state": {"method": "r²SCAN", "program": "dft", "energy_above_hull_meV_per_atom": 59}, "notes_on_the_results": {"notes": ["Among measured and predicted phases the hull is of SrIn2 (P6_3/mmc) and Al, and lies 39 meV per atom below the end members in this structure, from which the mixing energy is taken.", "The mixing energy takes the end members on their usual meshes, and would be 20.7 meV per atom with them on the cell's own k-points. In our tests on small cells of metals, the k-points left errors of up to 4 meV per atom in the mixing energy.", "The structure is the supercell's average, in SrAl4's symmetry, and the atoms lie up to 0.24 Å from its sites. A learned potential took the relaxation's first steps, and DFT finished it.", "Another structure of this formula, one built by analogy with a form of SrGa₂Al₂, in space group I4/mmm, lies 15 meV per atom above the crystal."]}, "run_times": {"this_property": ["The learned potential PET-MAD, first guess at the structure, which DFT may not use, 2 runs (5 atoms): 9 to 10 s each on 4 vCPUs.", "r²SCAN single point, 4 runs (5 atoms): from 4 s (864 k-points) to 11 s (75 k-points, spin-polarised) on 4 vCPUs, summing to 26 s.", "r²SCAN relaxation, 2 runs (5 atoms): 6 s (200 k-points, 6 steps) and 7 s (400 k-points, 4 steps) on 4 vCPUs.", "r²SCAN single point with band energies, 3 runs (5 atoms, 400 k-points): from 6 s (bands at 60 k-points) to 9 s (bands at 184 k-points) on 4 vCPUs, summing to 23 s.", "r²SCAN single point with band energies (5 atoms, 400 k-points, bands at 558 k-points): 6 s on 16 vCPUs (AMD EPYC).", "r²SCAN single point, 4 runs (5 atoms): from 3 s (75 k-points, spin-polarised) to 5 s (576 k-points) on 4 vCPUs (AMD EPYC), summing to 15 s.", "r²SCAN single point, 3 runs: from 15 s (5 atoms, 864 k-points) to 1.8 min (60 atoms, 72 k-points) on 16 vCPUs, summing to 2.4 min.", "r²SCAN relaxation (5 atoms, 243 k-points, 5 steps): 6 s on 4 vCPUs (AMD EPYC).", "r²SCAN relaxation (60 atoms, 36 k-points, 7 steps): 2.0 min on 16 vCPUs (AMD EPYC).", "r²SCAN single point with band energies (5 atoms, 288 k-points, bands at 153 k-points): 6 s on 4 vCPUs (AMD EPYC).", "The learned potential PET-MAD, relaxations of the shaken end members, with the choice of their supercell (60 atoms): 37 s on 4 vCPUs (AMD EPYC).", "icet and the learned potential PET-MAD, search for a special quasirandom structure, and its relaxation to start DFT from (60 atoms): 45 s on 4 vCPUs (AMD EPYC).", "Together these used 84 vCPU-minutes.", "Its runs, timed or not, include those on its pure end members."]}}